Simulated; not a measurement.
{"formula": "ZrTa2B6", "space_group": "P6/mmm", "property": "electric field gradients and quadrupole couplings", "method": {"name": "r²SCAN", "program": "dft", "known_error": "In our tests on 74 crystals, 83 quadrupole couplings of various elements lay typically 10% from the measured ones, and within 25% four times in five, though small ones can be far off."}, "notes": ["The gradients are for atoms at rest. Vzz is the tensor's principal value of largest size. A coupling is the size of eQVzz/h, for the isotope's tabulated quadrupole moment Q (Stone, IAEA, INDC(NDS)-0833, 2021).", "Spin–orbit coupling is left out, which can move the gradients at and beside Ta. In our tests it moved some heavy elements' by next to nothing, and Bi's in Bi₂Se₃ by over half."], "caution": "Some of these results are doubtful; see the notes after them.", "values": {"sites": {"Zr": {"Vzz_1e21_V_per_m2": 3.14, "asymmetry": 0.0, "isotope": "91Zr", "quadrupole_coupling_size_MHz": 13.4, "highest_NQR_line_MHz": 4.01}, "Ta": {"Vzz_1e21_V_per_m2": 11.7, "asymmetry": 0.0, "isotope": "181Ta", "quadrupole_coupling_size_MHz": 896, "highest_NQR_line_MHz": 192}, "B": {"Vzz_1e21_V_per_m2": -0.19, "asymmetry": 0.58, "Vzz_axis": "at right angles to c (towards a neighbouring B)", "isotope": "11B", "quadrupole_coupling_size_MHz": 0.184, "highest_NQR_line_MHz": 0.097}}}, "structure": {"cell": {"a": 5.395, "c": 3.376}, "sites": [["Zr", "1a", 0, 0, 0], ["Ta", "2c", "1/3", "2/3", 0], ["B", "6k", 0.3361, 0, 0.5]], "relaxed_in": "r²SCAN", "starting_structure": "a calculated one from the Alexandria database"}, "ground_state": {"method": "r²SCAN", "program": "dft", "energy_above_hull_meV_per_atom": 38, "magnetic_order": "none"}, "notes_on_the_results": {"notes": ["By Löwdin's projections, B's p orbital along the axis of Vzz holds 0.86 electrons, and the two across it 0.88 each on average. These counts move charge from anions to cations, so they compare only between sites with like neighbours, and to about 0.03 electron. In our tests an imbalance of under 0.2 electron followed the gradient poorly.", "At Zr and Ta, a coarser mesh of k-points may change the gradient by up to a quarter, or by 0.04 × 10²¹ V/m² where it is small."]}, "run_times": {"this_property": ["r²SCAN single point with electric field gradients (9 atoms, 5,400 k-points): 8 s on 16 vCPUs (AMD EPYC).", "r²SCAN single point with electric field gradients (9 atoms, 2,736 k-points): 14 s on 4 vCPUs (AMD EPYC).", "r²SCAN single point (9 atoms, 1,215 k-points): 11 s on 4 vCPUs (AMD EPYC).", "Together these used 3.8 vCPU-minutes."]}}